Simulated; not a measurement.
{"formula": "Sr2MnZn3Ge4", "space_group": "P-4m2", "property": "Bader charges", "method": {"name": "r²SCAN, with Bader's analysis of the density", "program": "our DFT code", "known_error": "In our tests on over 100 crystals, our DFT code's and VASP's mean charges of an element differed by 0.01 e in the median, and by about 0.3 e at most, in perchlorates, where our DFT code's match a calculation with all the electrons."}, "notes": ["Sites are numbered by element in the order of the structure's list, and are given only where an element's atoms differ by 0.05 e or more.", "A Bader charge is not an oxidation state: in a salt it's usually smaller, and in an alloy it also counts how the atoms share the space.", "Our own script averages the atoms' charges, and gives any maximum of the density on a bond between two like atoms of a non-metal or metalloid to those atoms.", "Electrons between the atoms, as in an electride, count as an atom's unless the density has a maximum there.", "The remaining notes are on the crystal's structure and ground state.", "r²SCAN can give a metal moments that are too large, or that the real one lacks, and can choose the wrong order."], "structure": {"cell": {"a": 4.373, "c": 10.657}, "sites": [["Sr", "2g", 0, 0.5, 0.2557], ["Mn", "1a", 0, 0, 0], ["Zn", "1b", 0.5, 0.5, 0], ["Zn", "2g", 0, 0.5, 0.6311], ["Ge", "1c", 0.5, 0.5, 0.5], ["Ge", "1d", 0, 0, 0.5], ["Ge", "2g", 0, 0.5, 0.8666]], "relaxed_in": "r²SCAN", "starting_structure": "a calculated one from the Alexandria database"}, "values": {"mean_charges_e": {"Sr": 1.39, "Mn": 0.58, "Zn": 0.04, "Ge": -0.87}, "charges_of_unlike_sites_e": {"Zn1": 0.11, "Zn2": 0.0, "Ge1": -0.59, "Ge2": -0.59, "Ge3": -1.15}, "mean_basin_volumes_Å3": {"Sr": 18.9, "Mn": 15.8, "Zn": 16.8, "Ge": 24.9}}, "ground_state": {"method": "r²SCAN", "program": "our DFT code", "energy_above_hull_meV_per_atom": 9, "magnetic_order": "antiferromagnetic"}, "run_times": {"this_property": ["Our DFT code, r²SCAN single point with Bader charges (20 atoms, 256 k-points, spin-polarised): 51 s on 16 vCPUs (AMD EPYC)."]}}